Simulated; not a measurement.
{"formula": "CaMgGe2O6", "space_group": "C2/c", "property": "lattice thermal conductivity", "of": {"temperature_K": 300}, "method": {"name": "the phonons' Boltzmann equation with three-phonon, four-phonon and isotope scattering, and wave-like tunnelling between branches, on forces from r²SCAN", "program": "The DFT code, phono3py 4.13 and FourPhonon 1.3, with our own scripts for the force constants", "known_error": "In our test of r²SCAN near 300 K on 44 crystals that are bonded in three dimensions, it lay typically 13% above single crystals' measured values and 50% above polycrystals', and one in ten was off by a factor of 2."}, "notes": ["The crystal is taken as perfectly ordered, and any mixing of its elements on one kind of site, as in a solid solution, would usually lower the conductivity, and greatly if their masses differ widely.", "The conductivity is a mean over directions, for the perfect lattice as it is at 0 K, whether or not that survives to this temperature.", "The force constants were fitted to the forces in 70 randomly displaced supercells, with Born charges found by perturbation theory with r²SCAN.", "The strongest bonds set the cubic forces' share, which says little of a loosely held atom.", "The carriers' medians are weighted by the heat that each mode carries, and that of the free path needn't be the product of the other two. These medians follow whichever modes still carry the heat, so more scattering can raise them.", "Branches are counted from the lowest at each wavevector.", "The phonons' mesh has 350 wavevectors, and a listed mode's share of the heat is that of all its equivalent wavevectors together. The modes nearest Γ also stand for the longer waves that the mesh misses, so their shares, and those of the lowest frequencies, depend on the mesh.", "Tunnelling between branches is in the conductivity, and is left out of the shares of the heat and of the medians.", "The grains' walls are taken to scatter every phonon. The values by axis within one grain have the bulk crystal's tunnelling.", "An element's sites are numbered in the order in which the structure lists them.", "Wavevectors q are in the reciprocal axes of the conventional cell.", "The remaining notes are on the crystal's structure and ground state.", "The gap in r²SCAN is typically 20 to 30% too narrow, by our tests."], "values": {"conductivity_W_per_m_K": 5.7, "conductivity_by_axis_W_per_m_K": {"a": 5.3, "b": 4.5, "c": 7.1}, "principal_conductivities_W_per_m_K": [4.5, 5.3, 7.4], "isotopically_pure_conductivity_W_per_m_K": 5.8, "conductivity_in_100_nm_grains_W_per_m_K": 4.2, "conductivity_by_axis_within_one_100_nm_grain_W_per_m_K": {"a": 3.7, "b": 3.2, "c": 5.5}, "frequency_below_which_heat_is_carried_in_100_nm_grains_cm-1": {"50%": 93, "90%": 261}, "percent_of_heat_by_the_lowest_three_branches_in_100_nm_grains": 59, "lattice_thermal_diffusivity_mm2_per_s": 2.2, "isochoric_heat_capacity_MJ_per_m3_K": 2.56, "heat_carriers": {"median_free_path_nm": 26, "median_speed_km_per_s": 3.3, "median_lifetime_ps": 7.3, "percent_of_heat_capacity_that_carries_half_the_heat": 0.89}, "frequency_below_which_heat_is_carried_cm-1": {"50%": 73, "90%": 227}, "percent_of_heat_by_frequency_cm-1": {"0 to 50": 29, "50 to 100": 38, "100 to 150": 14, "150 to 200": 6, "200 to 250": 5, "250 to 300": 3, "300 to 350": 1, "over 350": 4}, "percent_of_heat_by_branch": {"1": 22, "2": 28, "3": 21, "4": 4, "5": 4, "6": 2, "7 to 60": 20}, "modes_that_carry_the_most_heat": [{"branch": 3, "at": "q = (1/5, 0, 0)", "equivalent_wavevectors": 2, "frequency_cm-1": 48, "speed_km_per_s": 6.9, "lifetime_ps": 35, "percent_of_heat": 4.9}, {"branch": 2, "at": "q = (0, 1/5, 0)", "equivalent_wavevectors": 2, "frequency_cm-1": 31, "speed_km_per_s": 4.1, "lifetime_ps": 52, "percent_of_heat": 2.9}, {"branch": 3, "at": "q = (0, 0, 1/7)", "equivalent_wavevectors": 2, "frequency_cm-1": 63, "speed_km_per_s": 6.6, "lifetime_ps": 14, "percent_of_heat": 2.5}, {"branch": 2, "at": "q = (0, 0, 1/7)", "equivalent_wavevectors": 2, "frequency_cm-1": 36, "speed_km_per_s": 3.9, "lifetime_ps": 41, "percent_of_heat": 2.5}, {"branch": 1, "at": "q = (1/5, 1/5, 0)", "equivalent_wavevectors": 4, "frequency_cm-1": 35, "speed_km_per_s": 3.4, "lifetime_ps": 38, "percent_of_heat": 2.4}, {"branch": 3, "at": "q = (0, 1/5, 0)", "equivalent_wavevectors": 2, "frequency_cm-1": 43, "speed_km_per_s": 5.6, "lifetime_ps": 20, "percent_of_heat": 2.1}, {"branch": 3, "at": "q = (0, 1/5, 1/7)", "equivalent_wavevectors": 4, "frequency_cm-1": 76, "speed_km_per_s": 5.8, "lifetime_ps": 9.0, "percent_of_heat": 1.9}, {"branch": 2, "at": "q = (1/5, 0, −1/7)", "equivalent_wavevectors": 2, "frequency_cm-1": 39, "speed_km_per_s": 4.0, "lifetime_ps": 31, "percent_of_heat": 1.9}], "heat_capacity_weighted_anharmonic_linewidth_percent_of_frequency": 1.7, "cubic_forces_at_classical_thermal_displacements_percent_of_harmonic": 16, "four_phonon_percent_of_heat_carrying_phonons_scattering": 7, "tunnelling_percent_of_conductivity": 9}, "structure": {"cell": {"a": 10.124, "b": 8.95, "c": 5.432, "beta": 105.28}, "sites": [["Ca", "4e", 0, 0.1949, 0.25], ["Mg", "4e", 0, 0.5886, 0.25], ["Ge", "8f", 0.2156, 0.0991, 0.7727], ["O", "8f", 0.1081, 0.4089, 0.1333], ["O", "8f", 0.1355, 0.2633, 0.6591], ["O", "8f", 0.1411, 0.0286, 0.0144]], "relaxed_in": "r²SCAN", "starting_structure": "a calculated one from the Materials Cloud three-dimensional crystals database, as copied in the data set Massive Atomic Diversity"}, "ground_state": {"method": "r²SCAN", "program": "dft", "energy_above_hull_meV_per_atom": 0, "magnetic_order": "none"}, "notes_on_the_results": {"notes": ["The direction of the lowest principal value lies along b.", "The conductivity would be 7% higher without four-phonon scattering, and unchanged in the relaxation-time approximation.", "Our own correction for the longest sound waves, which phono3py's mesh samples poorly, gives 14% of the conductivity.", "Tunnelling isn't calculated again for the mean values without four-phonon scattering, with one isotope of each element and in grains, but is held at 0.49 W/(m K).", "By the fitted force constants, the lowest optical mode at Γ is 94 cm⁻¹, moving the atoms mostly along c, with 62% of its kinetic energy on Ge and 37% on O (33% on O3); and the lowest mode of the waves that double the cell, at q = (1/2, 1/2, 0), is 69 cm⁻¹, with 59% of its kinetic energy on Ge, 26% on O (14% on O3) and 11% on Ca.", "A separate calculation of its harmonic spectrum, by frozen waves, found no imaginary mode at its own wavevectors."]}, "run_times": {"this_property": ["Drawing of randomly displaced supercells: 2 s on 4 vCPUs (AMD EPYC).", "r²SCAN single point, 68 runs: from 8 s (80 atoms, 4 k-points) to 28 s (100 atoms, 2×2×2 k-mesh) on 16 vCPUs (AMD EPYC), summing to 17 min.", "r²SCAN single point, 6 runs: from 22 s (60 atoms, 6 k-points) to 24 s (100 atoms, 2 k-points) on 4 vCPUs (AMD EPYC), summing to 2.3 min.", "r²SCAN DFPT permittivity and Born charges with their ground state (20 atoms, 48 k-points, further k-points of its own for the field's response): 20 s on 16 vCPUs (AMD EPYC).", "phono3py and FourPhonon, phonon Boltzmann transport with three-phonon scattering and randomly sampled four-phonon processes, after a fit of force constants to given forces (20 atoms, 350 three-phonon q-points): 5.6 min on 16 vCPUs (AMD EPYC).", "Together these used 6.2 vCPU-hours."]}}